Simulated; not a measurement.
{"formula": "CsLi2SeBr", "space_group": "I4mm", "property": "effective masses", "method": {"name": "r²SCAN+rVV10 without spin–orbit coupling or phonons, as the bare bands' conductivity masses, averaged over each edge's carriers at 300 K", "program": "The DFT code and BoltzTraP2 26.3.1", "known_error": "We have no test on bands as narrow as its holes', whose masses depend strongly on the functional, and whose real carriers often hop as small polarons, while in our tests the electrons' masses of 12 semiconductors were 8% off HSE06's."}, "notes": ["A carrier's mass is the harmonic mean over directions.", "The distance to the next band is the least at one k-point, among the states within 0.1 eV of the edge.", "Coordinates of k are in the reciprocal axes of the conventional cell.", "The remaining notes are on the crystal's structure and ground state.", "The gap in r²SCAN+rVV10 is typically 20 to 30% too narrow, by our tests."], "caution": "Some of these results are doubtful; see the notes after them.", "values": {"electron_mass_mₑ": 0.46, "electron_masses_by_direction_mₑ": {"in the ab plane": 0.45, "along c": 0.49}, "electron_density_of_states_mass_mₑ": 0.6, "effective_density_of_conduction_states_at_300_K_per_cm3": 1.2e+19, "conduction_bottom_at": "zone-boundary point k = (0, 0, 1)", "distance_to_the_next_conduction_band_eV": 0.52, "hole_mass_mₑ": 3.3, "hole_masses_by_direction_mₑ": {"in the ab plane": 2.3, "along c": 25}, "hole_density_of_states_mass_mₑ": 13, "effective_density_of_valence_states_at_300_K_per_cm3": 1.1e+21, "valence_top_at": "near k = (0.4, 0, 1)", "distance_to_the_next_valence_band_eV": 0.0}, "structure": {"cell": {"a": 4.344, "c": 14.155}, "sites": [["Cs", "2a", 0, 0, 0], ["Li", "4b", 0, 0.5, 0.2317], ["Se", "2a", 0, 0, 0.6467], ["Br", "2a", 0, 0, 0.3414]], "relaxed_in": "r²SCAN+rVV10", "starting_structure": "a calculated one from the Alexandria database"}, "ground_state": {"method": "r²SCAN+rVV10", "program": "dft", "energy_above_hull_meV_per_atom": 63, "magnetic_order": "none"}, "notes_on_the_results": {"notes": ["HSE06 puts the conduction bottom at Γ, so the electrons' masses may differ from these.", "With spin–orbit coupling the valence top is at Γ, so the holes' masses may differ from these."]}, "run_times": {"this_property": ["r²SCAN+rVV10 single point with band energies, 4 runs (5 atoms, 64 k-points): from 4 s (bands at 1 k-point) to 38 s (bands at 218 k-points) on 4 vCPUs (Intel Xeon), summing to 61 s.", "r²SCAN+rVV10 single point with band energies, 3 runs (5 atoms, 64 k-points): from 7 s (bands at 250 k-points) to 13 s (bands at 320 k-points) on 16 vCPUs (Intel Xeon), summing to 28 s.", "BoltzTraP2, band interpolation and Boltzmann transport (5 atoms, 4 bands, 495 irreducible k-points): 19 s on 4 vCPUs (Intel Xeon).", "Together these used 13 vCPU-minutes."]}}